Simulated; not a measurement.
{"formula": "ZnTiF6·6H2O", "space_group": "R-3", "property": "effective masses", "method": {"name": "r²SCAN+rVV10 without spin–orbit coupling or phonons, as the bare bands' conductivity masses, averaged over each edge's carriers at 300 K", "program": "The DFT code and BoltzTraP2 26.3.1"}, "notes": ["A carrier's mass is the harmonic mean over directions.", "The distance to the next band is the least at one k-point, among the states within 0.1 eV of the edge.", "A density-of-states mass gives the effective density of states at 300 K, and can lie under the conductivity mass where a band isn't parabolic.", "Values are capped at 50 mₑ. A heavier mass is only rough, and the interpolation's noise can make it far too light.", "Coordinates of k are in the reciprocal axes of the conventional cell.", "The remaining notes are on the crystal's structure and ground state.", "In a wide-gap oxide of Ti, V, Nb, Ta, Mo or W, the gap in r²SCAN+rVV10 is typically 0 to 15% below the measured edge of absorption, by our tests."], "caution": "The crystal's structure or ground state is in some doubt; see the notes after the results.", "structure": {"cell": {"a": 9.463, "c": 9.656}, "sites": [["Zn", "3a", 0, 0, 0], ["Ti", "3b", 0, 0, 0.5], ["O", "18f", -0.0034, 0.18, 0.1202], ["H", "18f", 0.0367, 0.8407, 0.7832], ["H", "18f", 0.0906, 0.289, 0.1113], ["F", "18f", 0.1011, 0.9147, 0.6116]], "relaxed_in": "r²SCAN+rVV10", "starting_structure": "a measured one from the Crystallography Open Database"}, "values": {"electron_mass_mₑ": "over 50", "electron_masses_by_direction_mₑ": {"in the ab plane": "over 50", "along c": "over 50"}, "electron_density_of_states_mass_mₑ": 36, "effective_density_of_conduction_states_at_300_K_per_cm3": 5.3e+21, "conduction_bottom_at": "near k = (0, 0, 1.06)", "distance_to_the_next_conduction_band_eV": 0.01, "hole_mass_mₑ": 9.3, "hole_masses_by_direction_mₑ": {"in the ab plane": 8.0, "along c": 14}, "hole_density_of_states_mass_mₑ": 17, "effective_density_of_valence_states_at_300_K_per_cm3": 1.7e+21, "valence_top_at": "zone-boundary point k = (0, 1, 0.5)", "distance_to_the_next_valence_band_eV": 0.0}, "ground_state": {"method": "r²SCAN+rVV10", "program": "dft", "energy_above_hull_meV_per_atom": 0, "magnetic_order": "none"}, "notes_on_the_results": {"notes": ["The conduction band comes within 0.02 eV of its bottom at the zone-boundary point k = (0, 1, 0.5) too.", "Electrons, whose edge lies at a point near k = (0, 0, 1.06): 170 mₑ in the ab plane and 160 along c, with a harmonic mean of 160. Their band comes within 0.02 eV of that edge at the zone-boundary point k = (0, 1, 0.5), where the gap counts as direct. Their density-of-states mass, with all bands and valleys, is 35.6 mₑ. At the edge's own wavevector, the next band lies 0.07 eV higher. Among the states within 0.1 eV of the edge, that vertical distance falls to about 0.01 eV.", "Two bands meet at the valence top, to within 5 meV.", "The remaining notes are on the crystal's structure and ground state.", "The crystal's relaxation moved far from the starting structure.", "Its volume ends 5% smaller than in the measured structure from which it began. The calculation leaves out thermal and zero-point expansion."], "on_the_method": {"known_error": "We have no test on crystals of molecules or on bands as narrow as its electrons' and holes', whose masses depend strongly on the functional, and whose real carriers often hop as small polarons."}}, "run_times": {"this_property": ["r²SCAN+rVV10 single point with band energies, 5 runs (26 atoms, 54 k-points): from 4 s (bands at 16 k-points) to 16 s (bands at 320 k-points) on 16 vCPUs (AMD EPYC), summing to 54 s.", "r²SCAN+rVV10 single point with band energies (26 atoms, 54 k-points, bands at 1 k-point): 9 s on 4 vCPUs (AMD EPYC).", "BoltzTraP2, band interpolation and Boltzmann transport (26 atoms, 5 bands, 322 irreducible k-points): 5 s on 4 vCPUs (AMD EPYC).", "Together these used 15 vCPU-minutes."]}}